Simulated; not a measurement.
{"formula": "SrAs2", "space_group": "Pnma", "property": "electric field gradients and quadrupole couplings", "method": {"name": "r²SCAN+rVV10", "program": "dft", "known_error": "In our tests on 74 crystals, 83 quadrupole couplings of various elements lay typically 10% from the measured ones, and within 25% four times in five, though small ones can be far off."}, "notes": ["The gradients are for atoms at rest. Vzz is the tensor's principal value of largest size. A coupling is the size of eQVzz/h, for the isotope's tabulated quadrupole moment Q (Stone, IAEA, INDC(NDS)-0833, 2021). A site's number counts its element's sites in the structure's order."], "caution": "Some of these results are doubtful; see the notes after them.", "values": {"sites": {"Sr": {"Vzz_1e21_V_per_m2": -1.73, "asymmetry": 0.76, "isotope": "87Sr", "quadrupole_coupling_size_MHz": 12.8, "highest_NQR_line_MHz": 2.03}, "As1": {"Vzz_1e21_V_per_m2": -35.1, "asymmetry": 0.29, "Vzz_axis": "at 89° to its shortest bond (to As)", "isotope": "75As", "quadrupole_coupling_size_MHz": 264, "highest_NQR_line_MHz": 134}, "As2": {"Vzz_1e21_V_per_m2": -30.1, "asymmetry": 0.42, "Vzz_axis": "at 88° to its shortest bond (to As)", "isotope": "75As", "quadrupole_coupling_size_MHz": 227, "highest_NQR_line_MHz": 117}}}, "structure": {"cell": {"a": 7.14, "b": 3.842, "c": 11.178}, "sites": [["Sr", "4c", 0.1885, 0.25, 0.124], ["As", "4c", 0.1404, 0.25, 0.4129], ["As", "4c", 0.1672, 0.25, 0.835]], "relaxed_in": "r²SCAN+rVV10", "starting_structure": "a calculated one from the Alexandria database"}, "ground_state": {"method": "r²SCAN+rVV10", "program": "dft", "energy_above_hull_meV_per_atom": 26, "magnetic_order": "none"}, "notes_on_the_results": {"notes": ["By Löwdin's projections, As1's p orbital along the axis of Vzz holds 1.51 electrons, and the two across it 0.96 each on average; As2's p orbital along the axis of Vzz holds 1.50 electrons, and the two across it 1.03 each on average. These counts move charge from anions to cations, so they compare only between sites with like neighbours, and to about 0.03 electron. In our tests such counts followed large changes of a gradient, but not always those of about 10%.", "At Sr, a coarser mesh of k-points may change the gradient by up to a quarter, or by 0.04 × 10²¹ V/m² where it is small."]}, "run_times": {"this_property": ["r²SCAN+rVV10 single point with electric field gradients, 2 runs (12 atoms): 10 s (270 k-points) and 23 s (600 k-points) on 16 vCPUs.", "r²SCAN+rVV10 single point (12 atoms, 270 k-points): 25 s on 16 vCPUs (Intel Xeon).", "Together these used 15 vCPU-minutes."]}}